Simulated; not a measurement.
{"formula": "UOCl4", "space_group": "I4/m", "property": "Bader charges", "method": {"name": "r²SCAN+rVV10, with Bader's analysis of the density", "program": "our DFT code", "known_error": "In our tests on over 100 crystals, our DFT code's and VASP's mean charges of an element differed by 0.01 e in the median, and by about 0.3 e at most, in perchlorates, where our DFT code's match a calculation with all the electrons."}, "notes": ["A Bader charge is not an oxidation state: in a salt it's usually smaller, and in an alloy it also counts how the atoms share the space.", "Our own script averages the atoms' charges, and gives any maximum of the density on a bond between two like atoms of a non-metal or metalloid to those atoms.", "The values leave out spin–orbit coupling.", "The remaining notes are on the crystal's structure and ground state.", "Where empty 5f levels set the gap, that in r²SCAN+rVV10 can be far narrower than a hybrid functional's, and we haven't tested it against measurement.", "With spin–orbit coupling a gap in r²SCAN+rVV10 is usually too narrow, so it needn't be nearer the real one than the gap without."], "structure": {"cell": {"a": 8.792, "c": 4.08}, "sites": [["U", "2a", 0, 0, 0], ["O", "2b", 0, 0, 0.5], ["Cl", "8h", 0.0736, 0.2713, 0]], "relaxed_in": "r²SCAN+rVV10", "starting_structure": "a calculated one, made by putting other elements into a structure from the Materials Project or the Crystallography Open Database and relaxing it with the learned potential PET-OMat"}, "values": {"mean_charges_e": {"U": 2.75, "O": -1.0, "Cl": -0.44}, "mean_basin_volumes_Å3": {"U": 15.6, "O": 15.4, "Cl": 31.7}}, "ground_state": {"method": "r²SCAN+rVV10", "program": "our DFT code", "energy_above_hull_meV_per_atom": 25, "magnetic_order": "none"}, "run_times": {"this_property": ["Our DFT code, r²SCAN+rVV10 single point with Bader charges (6 atoms, 320 k-points): 39 s on 4 vCPUs (Intel Xeon)."]}}